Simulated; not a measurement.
{"formula": "W3MoSe4S4", "space_group": "P-6m2", "property": "Pockels effect", "method": {"name": "r²SCAN perturbation theory for χ⁽²⁾, the Raman tensors and the Born charges, and r²SCAN+rVV10 finite displacements for the vibrations at Γ, in a clamped cell at 0 K and at low optical frequency", "program": "The DFT code, with our own scripts for combining those by Veithen, Gonze and Ghosez's formula", "known_error": "In our tests on three crystals whose gaps in r²SCAN are under 1.5 eV, CdSe's r was 0.9 times the measured one, GaAs's 1.4 times, and CuCl's had the wrong sign."}, "notes": ["r is in Voigt's notation, with x along a and z along c. Symmetry gives the entries that aren't listed, and all change sign in the inverted crystal.", "Each largest value is over all polarisations of the light and directions of the field. The field's sense, which isn't given, is the one that makes r positive, and its parts' signs follow that.", "A field E changes the refractive index n by −n³rE/2.", "The values leave out spin–orbit coupling.", "The remaining notes are on the crystal's structure and ground state.", "With spin–orbit coupling a gap in r²SCAN+rVV10 is usually too narrow, so it needn't be nearer the real one than the gap without."], "caution": "The crystal's structure or ground state is in some doubt; see the notes after the results.", "structure": {"cell": {"a": 3.232, "c": 25.639}, "sites": [["W", "1a", 0, 0, 0], ["W", "2h", "1/3", "2/3", 0.2501], ["Mo", "1b", 0, 0, 0.5], ["Se", "2h", "1/3", "2/3", 0.0659], ["Se", "2h", "1/3", "2/3", 0.4344], ["S", "2g", 0, 0, 0.19], ["S", "2g", 0, 0, 0.3103]], "relaxed_in": "r²SCAN+rVV10", "starting_structure": "a calculated one from the Alexandria database"}, "values": {"largest_r_pm_per_V": 0.31, "largest_n3r_pm_per_V": 16.7, "largest_n3r_over_the_permittivity_along_the_field_pm_per_V": 1.17, "of_the_largest_r": {"light_polarised": "along a", "field": "at θ = 90° from z and φ = 90° from x", "electrons_part_pm_per_V": 0.33, "ions_part_pm_per_V": -0.02, "clamped_permittivity_along_the_field": 14.5, "vibrations_that_give_most": [{"frequency_cm-1": 293, "part_pm_per_V": -0.03, "kinetic_energy": "62% on Mo and 38% on Se"}, {"frequency_cm-1": 346, "part_pm_per_V": 0.03, "kinetic_energy": "74% on S and 26% on W"}, {"frequency_cm-1": 252, "part_pm_per_V": -0.02, "kinetic_energy": "54% on Se and 46% on W"}]}, "of_the_largest_n3r_over_the_permittivity": {"light_polarised": "along a", "field": "at θ = 57° from z and φ = 90° from x", "refractive_index": 3.79, "r_pm_per_V": 0.26, "electrons_part_pm_per_V": 0.28, "ions_part_pm_per_V": -0.02, "clamped_permittivity_along_the_field": 12.0, "vibrations_that_give_most": [{"frequency_cm-1": 293, "part_pm_per_V": -0.03, "kinetic_energy": "62% on Mo and 38% on Se"}, {"frequency_cm-1": 346, "part_pm_per_V": 0.02, "kinetic_energy": "74% on S and 26% on W"}]}, "r_pm_per_V": {"r22": -0.31}, "electrons_parts_pm_per_V": {"r22": -0.33}, "ions_parts_pm_per_V": {"r22": 0.02}, "refractive_indices_for_light_polarised": {"across c": 3.79, "along c": 2.446}}, "ground_state": {"method": "r²SCAN+rVV10", "program": "dft", "energy_above_hull_meV_per_atom": 14, "magnetic_order": "none"}, "notes_on_the_results": {"notes": ["The electrons' response keeps r²SCAN's own gap, which is about 1.2 eV on its k-mesh, though a mesh can miss the band edges. The cell is clamped, as above its acoustic resonances, so the part that a piezoelectric strain adds is left out.", "The product n³r is largest for about the same light and field as r.", "The remaining notes are on the crystal's structure and ground state.", "The crystal's relaxation began in space group P3m1 with 12 atoms in the primitive cell, and ended within 0.03 Å of the higher symmetry of space group P-6m2.", "At its size, the gap in r²SCAN+rVV10 is typically 20 to 40% too narrow, by our tests, and can be under half the real one."]}, "run_times": {"this_property": ["r²SCAN DFPT Raman tensors and χ⁽²⁾ with their ground state (12 atoms, 49 k-points, 392-point k-mesh for the density and further k-points of its own for the field's response): 8.0 min on 16 vCPUs (Intel Xeon).", "r²SCAN+rVV10 finite-difference Γ-point phonons with their ground state (12 atoms, 200 k-points): 3.2 min on 16 vCPUs (Intel Xeon).", "r²SCAN DFPT permittivity and Born charges with their ground state (12 atoms, 200 k-points, further k-points of its own for the field's response): 44 s on 16 vCPUs (AMD EPYC).", "Together these used 3.2 vCPU-hours."]}}